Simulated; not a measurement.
{"formula": "Zr3N4", "space_group": "I-43d", "property": "relaxed structure and ground state", "method": {"name": "PBE", "program": "dft", "in_general": "The crystal is relaxed with density functional theory in a plane-wave PAW code, using PBE, a GGA functional, with spin. DFT starts from a learned potential's guess (PET-MAD or PET-OMat) where that lies near the starting structure, and from the starting structure too where the guess goes far. A few collinear magnetic orders are tried wherever a moment survives, and the relaxation keeps the starting symmetry unless such an order lowers it. All this is at 0 K, for perfectly ordered crystals, without zero-point energy, spin–orbit coupling, a Hubbard U or long-range dispersion forces."}, "values": {"volume_Å3_per_atom": 11.14, "density_g_per_cm3": 7.02, "formation_energy_eV_per_atom": -1.483, "band_gap_eV": 0.7, "least_direct_gap_eV": 0.7, "magnetic_order": "none"}, "structure": {"cell": {"a": 6.782}, "sites": [["Zr", "12a", 0.375, 0, 0.25], ["N", "16c", 0.067, 0.067, 0.067]], "relaxed_in": "PBE", "starting_structure": "a measured one from the Crystallography Open Database", "before_relaxation": {"space_group": "I-43d", "cell": {"a": 6.74}, "sites": [["Zr", "12a", 0.375, 0, 0.25], ["N", "16c", 0.063, 0.063, 0.063]]}}, "measured": ["Measured at an unlisted temperature: a = 6.740 Å (Zerr et al., Nature Materials, 2003; COD 1533301). That crystal was made under high pressure. The relaxed volume is 1.9% larger. In the measured cell, the relaxed fractional coordinates put every atom within 0.05 Å of its measured place."], "notes_on_the_results": {"notes": ["Relaxed Zr₃N₄: space group I-43d, 14 atoms in the primitive cell, 11.14 Å³ per atom, 7.02 g/cm³", "Neighbours: Zr has 8 N (4 at 2.23 and 4 at 2.47 Å) and 12 Zr (8 at 3.17 and 4 at 3.79 Å). N has 6 Zr (3 at 2.23 and 3 at 2.47 Å).", "Formation energy: −1.483 eV per atom, from hcp Zr (space group P6_3/mmc) and N₂ molecules.", "Magnetism: no moments survive from a start with parallel spins.", "Band gap (PBE): 0.70 eV, direct, at Γ."]}, "run_times": {"this_calculation": ["PBE single point, 3 runs (14 atoms): from 5 s (4×4×4 k-mesh, spin-polarised) to 6 s (7×7×7 k-mesh) on 4 vCPUs (AMD EPYC), summing to 17 s.", "PBE relaxation (14 atoms, 5×5×5 k-mesh, 5 steps): 7 s on 4 vCPUs (AMD EPYC).", "PBE single point with band energies, 2 runs (14 atoms, 6×6×6 k-mesh): 5 s (bands at 2 k-points) and 14 s (bands at 47 k-points) on 4 vCPUs (AMD EPYC).", "Together these used 2.9 vCPU-minutes."]}}